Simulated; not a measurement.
{"formula": "ZrTiNb", "space_group": "C2/m", "property": "magnetic ground state among collinear orders", "method": {"name": "r²SCAN", "program": "dft", "known_error": "On metals with no moment on V to Ni or in an f shell in our tests, it told rightly whether a magnet has a net moment or is an antiferromagnet in 4 of 7, gave moments to 7 of 18 that have no magnetic order, and made weak magnets' moments several times too large. Its competing phases and elements may have used any of our builds. Put on one zero, their energies agreed within 0.13 meV per atom in nine of ten, but about one magnetic run in fifty ended in another state."}, "values": {"magnetic_order": "none", "kind_of_order_is_decided_in_this_method": true, "net_moment_μB_per_formula_unit": 0.0}, "structure": {"cell": {"a": 10.444, "b": 3.365, "c": 7.019, "beta": 107.89}, "sites": [["Zr", "4i", 0.1659, 0, 0.1062], ["Ti", "4i", 0.1455, 0, 0.5407], ["Nb", "4i", 0.4734, 0, 0.2511]], "relaxed_in": "r²SCAN", "starting_structure": "a calculated one from the Alexandria database"}, "ground_state": {"method": "r²SCAN", "program": "dft", "energy_above_hull_meV_per_atom": 90}, "notes_on_the_results": {"notes": ["No lower state came from starting with parallel or opposed spins."]}}